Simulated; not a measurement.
{"material": "ZrO2 with Ti on 6.25% of the cation sites, as a (001) film at +3% biaxial strain", "wanted": "its permittivity, stiffness and piezoelectric constants", "series": ["Fluorite oxides with 2 Ti on cation sites, in a cell of 32 formula units, as a (001) film at +3% strain: the host changes", "ZrO2 with 2 X on cation sites, in a cell of 32 formula units, as a (001) film at +3% strain: the element X changes", "ZrO2 with 2 Ti on cation sites, in a cell of 32 formula units, as a (001) film: the strain changes"], "method": "Plane-wave PAW DFT in our DFT code, at 0 K, in a neutral periodic cell of 32 formula units, Zr30Ti2O64, with a smooth cutoff centred at 570 eV (510 in HSE06). Structures were searched with the learned potential PET-MAD, and relaxed on the forces of r²SCAN+rVV10. The cations are in one fixed quasi-random arrangement. The search for the tetragonal phase leans against forms in which Hf and Zr lose their eighth bond, so such a form can lie lower. The film is a bulk cell with no surfaces, whose plane is held at this strain from the same composition's stress-free polar phase (positive is tensile). It can stretch and shear out of that plane. The other phases are clamped to that plane, each in the lowest of the orientations that fit it best. One that wasn't found may last in an orientation that fits less well. Values in r²SCAN, PBEsol and LDA are each relaxed again in that functional, on its own lattice. Gaps are between the last filled and the first empty level on four k-points that include Γ, after a search for lower electronic states, and HSE06's are on the r²SCAN+rVV10 structures. Optical permittivities and Born charges are by perturbation theory, on k-points that our DFT code refines. The ions' harmonic response, the stiffness and the Berry phases are by finite differences on the k-point (¼, ¼, ¼).", "definitions": "Permittivities are relative and at fixed strain, stiffnesses are at fixed field, and piezoelectric constants are the proper ones. All are those of one domain, with no part from moving walls, hopping defects or a change of phase. Axes 1, 2 and 3 are x, y and z, which lie along or near each cell's a, b and c. In the polar phase a is the long axis, and c points along the polarisation as counted from the fluorite structure. The tetragonal phase has a cell like the fluorite's, and its fourfold axis is that of its largest shift, which is usually a. d33f is along the normal of the film, with the plane across it clamped. A mean is a third of the trace. Stiffnesses are the slopes of the stress in the strained state, and C13 is that of σ3. The effective polar frequency is that at which one vibration with all the Born charges' strength would give the ions' part of the permittivity. The shifts are means along axis 3, for a field or a strain along it, and linearity is tested only there. Coordinations are Hoppe's effective ones.", "known_errors": ["Mean errors of r²SCAN+rVV10 against measurements at room temperature, with marks that were set beforehand: monoclinic and polar fluorites' static permittivity, 17% on 4 values (mark 25%); bulk yttria-stabilised zirconia's static permittivity, 21% on 4 values (mark 20%) and 44% on 1 change with doping, which misses; doped tetragonal and cubic films' static permittivity, 41% on 6 values (mark 25%), which misses; yttria-stabilised zirconia's optical permittivity, 9% on 1 value (mark 10%).", "For HfO2 and its alloys alone, the sizes were off by these amounts: static permittivity −31 to +145% (8 values).", "For ZrO2 and its alloys alone, the sizes were off by these amounts: static permittivity −11 to +27% (6 values); optical permittivity +9% (1 value).", "Laboratories differ by up to about half on these permittivities. Stiffnesses, piezoelectric constants, strained films and uncompensated vacancies weren't checked against measurements.", "Against denser k-meshes, in one or two doped cells, the semilocal permittivities, stiffnesses and e33 moved by 0.2% at most, and the shears' e by under 2%, but the one k-point splits tetragonal HfO2's two equal principal values by up to 6%.", "In 16 polar cells VASP, along our DFT code's patterns of shifts, differed on average by 2.9% in the ions' part of ε33, 3.7% in e33 and 0.6% in C33.", "In 3 doped hafnias, the standard deviation between two or three quasi-random arrangements was 0 to 2% in the monoclinic phase's mean static permittivity, 1 to 5% in the polar one's, 18 to 39% in the tetragonal one's and 7 to 43% in e33.", "In 5 doped zirconias, the standard deviation between two or three quasi-random arrangements was 0 to 1% in the monoclinic phase's mean static permittivity, 1 to 10% in the polar one's, 2 to 7% in the tetragonal one's and 3 to 32% in e33."], "doubts": ["Some of these results are doubtful; see the notes after them."], "phases": {"polar orthorhombic (Pca2₁)": {"mean_static_permittivity": {"r²SCAN+rVV10": 31.9, "PBEsol": 33.9, "LDA": 30.2}, "static_permittivity_normal_to_the_film": {"r²SCAN+rVV10": 34.4, "PBEsol": 36.0, "LDA": 31.1}, "static_permittivity_11_22_33": {"r²SCAN+rVV10": [22.1, 39.0, 34.4], "PBEsol": [23.9, 41.8, 36.0], "LDA": [23.7, 35.9, 31.1]}, "mean_optical_permittivity": {"r²SCAN+rVV10": 5.1, "PBEsol": 5.58, "LDA": 5.59}, "e33_C_per_m2": {"r²SCAN+rVV10": -2.59, "PBEsol": -2.59, "LDA": -2.54}, "e31_C_per_m2": {"r²SCAN+rVV10": -4.11, "PBEsol": -4.26, "LDA": -3.39}, "e32_C_per_m2": {"r²SCAN+rVV10": -2.64, "PBEsol": -2.8, "LDA": -2.38}, "e15_C_per_m2": {"r²SCAN+rVV10": -0.77, "PBEsol": -0.83, "LDA": -0.68}, "e24_C_per_m2": {"r²SCAN+rVV10": 0.51, "PBEsol": 0.55, "LDA": 0.61}, "d33f_pm_per_V": {"r²SCAN+rVV10": -11.01, "PBEsol": -20.75, "LDA": -7.91}, "C11_C22_C33_GPa": {"r²SCAN+rVV10": [141, 328, 328], "PBEsol": [133, 308, 314], "LDA": [204, 339, 327]}, "C23_C13_C12_GPa": {"r²SCAN+rVV10": [104, 42, 22], "PBEsol": [99, 43, 17], "LDA": [108, 70, 48]}, "C44_C55_C66_GPa": {"r²SCAN+rVV10": [75, 20, 71], "PBEsol": [70, 11, 68], "LDA": [76, 52, 87]}, "gap_eV": {"r²SCAN+rVV10": 3.54, "PBEsol": 3.12, "LDA": 3.11, "HSE06": 4.79}, "lattice_constants_A": {"r²SCAN+rVV10": [5.422, 5.192, 4.998], "PBEsol": [5.406, 5.181, 4.983], "LDA": [5.357, 5.145, 4.932]}, "no_value": {"r²SCAN": "It relaxed to a structure nearer to the monoclinic phase. It ended 0.09 Å rms from the pure monoclinic phase, with 0 atoms over 0.7 Å from its sites, and 13% of the way to the Pbcn phase."}, "what_explains_them_in_r²SCAN+rVV10": {"angles_deg": [90.6, 89.5, 90.0], "volume_per_cation_site_A3": 35.17, "density_g_per_cm3": 5.69, "by_element": {"Ti": {"coordination": 5.2, "bond_A": 1.967, "bader_charge_e": 2.35, "mean_born_charge_e": 5.32, "shift_against_O_pm_per_MV_per_cm": 1.29, "shift_against_O_pm_per_percent_of_strain": -1.16}, "Zr": {"coordination": 6.2, "bond_A": 2.145, "bader_charge_e": 2.69, "mean_born_charge_e": 5.4, "shift_against_O_pm_per_MV_per_cm": 1.28, "shift_against_O_pm_per_percent_of_strain": -1.78}, "O": {"coordination": 3.1, "bond_A": 2.132, "bader_charge_e": -1.34, "mean_born_charge_e": -2.7}}, "mean_stress_in_the_plane_GPa": 9.3, "anions'_mean_polar_shift_A": 0.21, "effective_polar_frequency_per_cm": 266, "ions'_part_of_the_permittivity_33": {"linear": 29.3, "between fields of ±1 MV/cm": 29.4}, "with_the_ions_clamped": {"e33_C_per_m2": 0.54, "C33_GPa": 400}, "ions'_part_of_e33_C_per_m2": {"linear": -3.13, "between strains of ±0.5%": -3.13}}}, "tetragonal (P4₂/nmc)": {"not_found": "It relaxed to a structure nearer to the monoclinic phase. It ended 0.08 Å rms from the pure monoclinic phase, with 0 atoms over 0.7 Å from its sites, and 11% of the way to the Pbcn phase."}, "monoclinic (P2₁/c)": {"orientation": "It has its long axis (when stress-free) in the film's plane and its twofold axis in the film's plane.", "mean_static_permittivity": {"r²SCAN+rVV10": 21.5, "r²SCAN": 22.2, "PBEsol": 22.1, "LDA": 20.7}, "static_permittivity_normal_to_the_film": {"r²SCAN+rVV10": 24.4, "r²SCAN": 25.1, "PBEsol": 25.0, "LDA": 23.4}, "static_permittivity's_principal_values": {"r²SCAN+rVV10": [17.4, 22.5, 24.7], "r²SCAN": [17.8, 23.2, 25.5], "PBEsol": [18.2, 23.0, 25.2], "LDA": [17.2, 21.5, 23.5]}, "mean_optical_permittivity": {"r²SCAN+rVV10": 4.96, "r²SCAN": 4.93, "PBEsol": 5.39, "LDA": 5.39}, "gap_eV": {"r²SCAN+rVV10": 3.48, "r²SCAN": 3.53, "PBEsol": 3.07, "LDA": 3.05, "HSE06": 4.72}, "lattice_constants_A": {"r²SCAN+rVV10": [5.422, 5.192, 5.093], "r²SCAN": [5.446, 5.204, 5.105], "PBEsol": [5.406, 5.181, 5.086], "LDA": [5.357, 5.145, 5.048]}, "what_explains_them_in_r²SCAN+rVV10": {"angles_deg": [90.0, 99.4, 90.0], "volume_per_cation_site_A3": 35.36, "density_g_per_cm3": 5.659, "by_element": {"Ti": {"coordination": 5.2, "bond_A": 1.984, "bader_charge_e": 2.34, "mean_born_charge_e": 5.15, "shift_against_O_pm_per_MV_per_cm": 1.31}, "Zr": {"coordination": 6.6, "bond_A": 2.143, "bader_charge_e": 2.68, "mean_born_charge_e": 5.31, "shift_against_O_pm_per_MV_per_cm": 0.71}, "O": {"coordination": 3.3, "bond_A": 2.135, "bader_charge_e": -1.33, "mean_born_charge_e": -2.65}}, "mean_stress_in_the_plane_GPa": 3.9, "effective_polar_frequency_per_cm": 333, "ions'_part_of_the_permittivity_33": {"linear": 19.4, "between fields of ±1 MV/cm": 19.4}}}}, "changes": {"from": "ZrO2 with Ti on 6.25% of the cation sites, as a (001) film at 0% biaxial strain", "the polar phase's static permittivity normal to the film": {"r²SCAN+rVV10": 3.8, "PBEsol": 5.0, "LDA": 3.5, "methods_agree_on_the_sign": "yes"}, "the polar phase's e33, in C/m²": {"r²SCAN+rVV10": -0.42, "PBEsol": -0.61, "LDA": -0.6, "methods_agree_on_the_sign": "yes"}, "the polar phase's d33 with its plane clamped, in pm/V": {"r²SCAN+rVV10": -4.9, "PBEsol": -15.03, "LDA": -2.62, "methods_agree_on_the_sign": "yes"}}, "r²SCAN+rVV10_structure_of_the_polar_phase": {"cell_A": [[10.844, 0.0, 0.0], [0.0, 10.383, 0.0], [0.086, -0.101, 9.995]], "fractional_positions": {"Ti": "0.9742 0.0075 0.9941; 0.7751 0.5017 0.7369", "Zr": "0.9838 0.9935 0.5006; 0.0121 0.7650 0.7600; 0.0189 0.7600 0.2473; 0.9788 0.4951 0.9952; 0.9912 0.4987 0.4975; 0.0127 0.2575 0.7465; 0.0134 0.2551 0.2496; 0.7626 0.9916 0.7519; 0.7699 0.9955 0.2442; 0.7327 0.7439 0.9899; 0.7360 0.7597 0.4987; 0.7675 0.4923 0.2546; 0.7319 0.2608 0.9973; 0.7397 0.2598 0.5062; 0.4900 0.9938 0.9989; 0.4874 0.9928 0.5026; 0.5069 0.7518 0.7475; 0.5191 0.7544 0.2506; 0.4809 0.4883 0.0046; 0.4838 0.4974 0.5002; 0.5110 0.2550 0.7507; 0.5193 0.2556 0.2571; 0.2625 0.9939 0.7565; 0.2708 0.9900 0.2521; 0.2388 0.7496 0.0012; 0.2328 0.7574 0.5041; 0.2608 0.4935 0.7515; 0.2626 0.4876 0.2535; 0.2360 0.2502 0.0000; 0.2369 0.2518 0.4989", "O": "0.8529 0.8609 0.8769; 0.8902 0.8607 0.6255; 0.8584 0.8607 0.3719; 0.9178 0.8836 0.1247; 0.9235 0.6011 0.8272; 0.8179 0.5941 0.5790; 0.9312 0.5967 0.3286; 0.8199 0.5983 0.0834; 0.8427 0.3732 0.8678; 0.8989 0.3673 0.6233; 0.8616 0.3596 0.3742; 0.8928 0.3584 0.1202; 0.9282 0.0975 0.8318; 0.8219 0.0992 0.5844; 0.9313 0.0967 0.3308; 0.8201 0.0975 0.0715; 0.6033 0.8754 0.8748; 0.6410 0.8914 0.6252; 0.6099 0.8892 0.3751; 0.6582 0.8777 0.1241; 0.6794 0.6328 0.8185; 0.5674 0.6595 0.5727; 0.6809 0.6524 0.3296; 0.5692 0.6502 0.0745; 0.5892 0.3677 0.8928; 0.6552 0.3922 0.6449; 0.6116 0.3883 0.3878; 0.6435 0.3880 0.1343; 0.6748 0.1455 0.8322; 0.5719 0.1580 0.5765; 0.6854 0.1555 0.3302; 0.5730 0.1483 0.0868; 0.3536 0.8610 0.8787; 0.3906 0.8628 0.6292; 0.3605 0.8580 0.3791; 0.4087 0.8652 0.1283; 0.4253 0.5957 0.8323; 0.3200 0.5992 0.5817; 0.4312 0.5919 0.3256; 0.3165 0.5903 0.0818; 0.3472 0.3631 0.8787; 0.3965 0.3662 0.6295; 0.3591 0.3609 0.3799; 0.3934 0.3548 0.1298; 0.4280 0.0954 0.8303; 0.3208 0.0954 0.5810; 0.4323 0.0957 0.3321; 0.3193 0.0904 0.0760; 0.0982 0.8981 0.8942; 0.1398 0.8893 0.6365; 0.1088 0.8879 0.3838; 0.1667 0.8633 0.1449; 0.1745 0.6571 0.8277; 0.0678 0.6569 0.5838; 0.1783 0.6475 0.3362; 0.0680 0.6489 0.0772; 0.0994 0.3893 0.8740; 0.1465 0.3869 0.6246; 0.1089 0.3858 0.3751; 0.1433 0.3774 0.1265; 0.1790 0.1582 0.8236; 0.0702 0.1538 0.5761; 0.1811 0.1530 0.3244; 0.0657 0.1370 0.0740"}}, "notes_on_the_results": {"doubts": ["The polar phase's softest strain has a modulus of 15 GPa in r²SCAN+rVV10, 6 GPa in PBEsol and 47 GPa in LDA, so the constants d that involve it are uncertain."]}, "run_times": ["one phase's search with PET-MAD, and its r²SCAN+rVV10 relaxations in our DFT code, 3 runs (96 atoms): 182 to 256 s each on 4 vCPUs (AMD EPYC).", "one phase's search with PET-MAD, and its r²SCAN+rVV10 relaxations in our DFT code, 3 runs (96 atoms): 153 to 259 s each on 8 vCPUs (AMD EPYC).", "one phase's r²SCAN+rVV10 relaxations in our DFT code as a clamped film, with starts and steps from PET-MAD, 3 runs (96 atoms): 205 to 335 s each on 8 vCPUs (AMD EPYC, Intel Xeon).", "r²SCAN+rVV10 relaxations and responses to fields and strains, for 2 phases, in our DFT code (96 atoms): 2,160 s on 16 vCPUs (AMD EPYC).", "the phases relaxed again in r²SCAN, in our DFT code, with steps from PET-MAD (96 atoms): 364 s on 8 vCPUs (Intel Xeon).", "r²SCAN relaxations and responses to fields and strains, for 1 phase, in our DFT code (96 atoms): 465 s on 16 vCPUs (Intel Xeon).", "the phases relaxed again in PBEsol, in our DFT code, with steps from PET-MAD (96 atoms): 205 s on 8 vCPUs (Intel Xeon).", "PBEsol relaxations and responses to fields and strains, for 2 phases, in our DFT code (96 atoms): 1,424 s on 16 vCPUs (AMD EPYC 9755).", "the phases relaxed again in LDA, in our DFT code, with steps from PET-MAD (96 atoms): 186 s on 8 vCPUs (AMD EPYC 9755).", "LDA relaxations and responses to fields and strains, for 2 phases, in our DFT code (96 atoms): 1,079 s on 16 vCPUs (AMD EPYC 9755).", "HSE06 single points in our DFT code, with a search for lower electronic states (96 atoms): 628 s on 16 vCPUs (Intel Xeon)."]}